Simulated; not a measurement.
{"series": "Selective deposition: Ru(tmm)(CO)₃ [tricarbonyl(trimethylenemethane)ruthenium], after BuSH [butanethiol], on two surfaces. The first is bare Ru(0001), and the second is each member in turn", "what_changes": "the second surface", "about": "These values are gathered from the members' own records, and the series may have further members that aren't given here. A pair of members is compared in the methods that have both. The methods disagree on it if two put it in opposite orders, each by more than any stated margin, and it's otherwise too close to tell if one is within that margin. Signs are counted likewise. A percentage is null where the mean size is within the margin. Agreement between methods doesn't show that they're right.", "quantities": [{"quantity": "the inhibitor's binding energy on the first clean surface less that on the second, in eV, which is negative where the first binds it more strongly", "methods_and_checks": ["Plane-wave PAW DFT, on periodic slabs. Learned potentials quenched any glass and proposed the poses and paths, and r²SCAN+rVV10 refined the lowest, so it gives the structures, bond lengths and charges. The other functionals' energies are single points on those structures, with hybrids only where the slab has a gap. A lower pose or path may exist, and only a few sorts of first reaction were searched. This method's transition states missed our check against measurements: r²SCAN+rVV10 put 18 of 19, mostly of small molecules on silicon and metals, lower against the gas than experiments do, and was off by 0.38 eV on average (76% of their mean size, or 3.7 decades in a rate at 250 °C), and rev-vdW-DF2 by 0.30 eV (59%). A second check judged r²SCAN+rVV10's mean errors by pass marks that we fixed beforehand. Its measurements are mostly of small molecules, and its desorptions mostly of weakly bound ones, near 200 K. The 55 free-energy barriers to desorption from metals were 22% off, mostly too high, which passes, but is no better than guessing one value for all (rev-vdW-DF2 was 30% off, mostly too low, and misses). Without Au and Ag r²SCAN+rVV10's error is 32%, which would miss. The 31 on bare oxides and graphite were 18% off, which passes (rev-vdW-DF2 was 29% off, and misses). The 20 prefactors of desorption were 1.5 decades off, mostly too high, which only just passes, but is no better than guessing one value for all. The 16 free-energy barriers to a first reaction on metals were 26% off, mostly too low, which misses (rev-vdW-DF2 was 26% off, mostly too low, and misses). The 14 free-energy barriers to a layer's decomposition on metals were 51% off, mostly too high, which misses, and is no better than guessing one value for all (rev-vdW-DF2 was 50% off, and misses). The worst was four times too high, in a perfect layer that left its fragments no free site, and 3 more layers gave no value. The 10 chances that a precursor reacts at a collision were 4.2 decades off, too high in 8, which misses, and is no better than guessing one value for all (rev-vdW-DF2 was 4.0 decades off, too high in 8, and misses). About half of those references are our estimates from the dose that saturates a face, whereas the calculation is for its best site. The 12 chances that H₂ or CH₄ reacts at a collision with a metal were 1.6 decades off, too high in 12, which passes (rev-vdW-DF2 was 1.0 decades off, too high in 10, and passes). The 43 full layers' densities were 27% off, which misses. On metals the outcome was right for 42 of 43 molecules that react on heating, and 18 of 27 that leave whole, which misses. Another 5 of its slowest cases hadn't ended. No rate was checked for a precursor of Mo, Ru or Hf, on a native oxide, or for any precursor on a layer. These are calculated steps on ideal slabs, and no forecast of whether or where a film grows, even where the methods agree. A rule that we built on such steps called 22 of 50 published cases of selective deposition rightly (44%), where always saying “no selectivity” gets 25."], "members": [{"member": "4H-SiC(0001), with one H on each top Si atom", "r²SCAN+rVV10": -1.72, "rev-vdW-DF2": -1.4, "optB88-vdW": -1.2}, {"member": "4H-SiC(0001), with one OH on each top Si atom", "r²SCAN+rVV10": -1.55, "rev-vdW-DF2": -1.32, "optB88-vdW": -1.07}, {"member": "AlN(0001), with NH₂ on three in four of the top Al atoms and NH₃ on the rest", "r²SCAN+rVV10": -1.54, "rev-vdW-DF2": -1.29, "optB88-vdW": -1.06}, {"member": "GaN(0001), with OH on three in four of the top Ga atoms and H₂O on the rest", "r²SCAN+rVV10": -1.43, "rev-vdW-DF2": -1.19, "optB88-vdW": -0.96}, {"member": "aminated monoclinic HfO₂(001), with 3.8 bridging NH₂ and 3.8 bridging OH per nm²", "r²SCAN+rVV10": -1.23, "rev-vdW-DF2": -1.08, "optB88-vdW": -0.84}, {"member": "amorphous HfO₂ with 6.7 F per nm²", "note": "Its binding on fluorinated HfO₂ has these doubts. The face has rearranged under the bound molecule, in that 1 of its Hf–F bonds parted. The binding includes that, and no barrier to it was searched for.", "r²SCAN+rVV10": -0.68, "rev-vdW-DF2": -0.59, "optB88-vdW": -0.31}, {"member": "amorphous HfO₂ with 6.7 OH per nm²", "r²SCAN+rVV10": -0.98, "rev-vdW-DF2": -0.82, "optB88-vdW": -0.54}, {"member": "amorphous InGaZnO₄ with 6.9 OH per nm²", "r²SCAN+rVV10": -1.08, "rev-vdW-DF2": -0.94, "optB88-vdW": -0.67}, {"member": "amorphous SiO₂ with 4.1 F per nm²", "r²SCAN+rVV10": -1.43, "rev-vdW-DF2": -1.2, "optB88-vdW": -0.85}, {"member": "amorphous SiO₂ with 4.1 OH per nm²", "r²SCAN+rVV10": -1.14, "optB88-vdW": -0.57}, {"member": "amorphous SiO₂ with 4.1 Si–CH₃ per nm²", "r²SCAN+rVV10": -1.5, "rev-vdW-DF2": -1.21, "optB88-vdW": -0.91}, {"member": "amorphous Si₂N₂O with 1.7 NH₂, 3.4 OH and 3.4 NH per nm²", "r²SCAN+rVV10": -1.35, "rev-vdW-DF2": -1.1, "optB88-vdW": -0.86}, {"member": "amorphous Si₃N₄ with 4.3 F and 4.3 NH per nm²", "r²SCAN+rVV10": -1.38, "rev-vdW-DF2": -1.12, "optB88-vdW": -0.88}, {"member": "amorphous Ta₂O₅ with 4.7 OH per nm²", "r²SCAN+rVV10": -0.83, "rev-vdW-DF2": -0.63, "optB88-vdW": -0.3}, {"member": "amorphous TiO₂ with 4.1 OH per nm²", "r²SCAN+rVV10": -0.97, "rev-vdW-DF2": -0.79, "optB88-vdW": -0.48}, {"member": "bare amorphous HfO₂", "r²SCAN+rVV10": -0.38, "rev-vdW-DF2": -0.29, "optB88-vdW": -0.05}, {"member": "chlorinated monoclinic HfO₂(-111), with 2.3 terminal Cl and 6.9 bridging Cl per nm²", "r²SCAN+rVV10": -1.56, "rev-vdW-DF2": -1.29, "optB88-vdW": -1.07}, {"member": "dried amorphous SiO₂, with strained, exposed Si and 1.4 free OH per nm²", "rev-vdW-DF2": -0.64, "optB88-vdW": -0.36}, {"member": "hydroxylated hexagonal La₂O₃(0001), with 10.0 OH per nm²", "note": "Its binding on La₂O₃ has these doubts. The face has rearranged under the bound molecule, in that 1 of its La–O bonds parted. The binding includes that, and no barrier to it was searched for.", "r²SCAN+rVV10": -1.26, "rev-vdW-DF2": -1.08, "optB88-vdW": -0.86}, {"member": "hydroxylated monoclinic HfO₂(-111), with 2.3 terminal OH and 2.3 bridging OH per nm²", "r²SCAN+rVV10": -0.83, "rev-vdW-DF2": -0.71, "optB88-vdW": -0.46}, {"member": "hydroxylated monoclinic ZrO₂(-111), with 4.5 bridging OH per nm²", "note": "Its binding on ZrO₂ has these doubts. The face has rearranged under the bound molecule, in that 1 of its Zr–O bonds parted. The binding includes that, and no barrier to it was searched for.", "r²SCAN+rVV10": -0.94, "rev-vdW-DF2": -0.76, "optB88-vdW": -0.53}, {"member": "hydroxylated rutile SnO₂(110), with 4.7 terminal OH and 4.7 bridging OH per nm²", "r²SCAN+rVV10": -1.41, "rev-vdW-DF2": -1.17, "optB88-vdW": -0.91}, {"member": "methylated amorphous SiO₂ (a model of SiOCH), with 2.8 Si–CH₃ and 1.4 OH per nm²", "r²SCAN+rVV10": -1.33, "rev-vdW-DF2": -1.02, "optB88-vdW": -0.75}, {"member": "α-cristobalite SiO₂(101) with 4.9 Cl per nm²", "r²SCAN+rVV10": -1.67, "rev-vdW-DF2": -1.4, "optB88-vdW": -1.15}, {"member": "α-cristobalite SiO₂(101) with 4.9 NH₂ per nm²", "r²SCAN+rVV10": -1.42, "rev-vdW-DF2": -1.18, "optB88-vdW": -0.91}, {"member": "α-cristobalite SiO₂(101) with 4.9 OCH₃ per nm²", "r²SCAN+rVV10": -1.58, "rev-vdW-DF2": -1.36, "optB88-vdW": -1.09}, {"member": "α-cristobalite SiO₂(101) with 4.9 Si–H per nm²", "r²SCAN+rVV10": -1.67, "rev-vdW-DF2": -1.4, "optB88-vdW": -1.15}, {"member": "α-cristobalite SiO₂(101) with 4.9 single silanols per nm²", "r²SCAN+rVV10": -1.37, "rev-vdW-DF2": -1.12, "optB88-vdW": -0.88}, {"member": "β-Si₃N₄(0001) with 6.0 Cl and 6.0 NH per nm²", "r²SCAN+rVV10": -1.71, "rev-vdW-DF2": -1.42, "optB88-vdW": -1.22}, {"member": "β-Si₃N₄(0001) with 6.0 OH and 6.0 NH per nm²", "r²SCAN+rVV10": -1.46, "rev-vdW-DF2": -1.23, "optB88-vdW": -1.0}, {"member": "β-Si₃N₄(0001) with 6.0 Si–H and 6.0 NH per nm²", "r²SCAN+rVV10": -1.53, "rev-vdW-DF2": -1.24, "optB88-vdW": -1.03}]}]}